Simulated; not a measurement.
{"formula": "Ni13Ga2", "space_group": "P-1", "property": "plasma frequency and Fermi velocity", "method": {"name": "r²SCAN", "program": "The DFT code and BoltzTraP2 26.3.1", "known_error": "In our tests on 28 metals, its plasma frequencies missed the measured ones by 13% in the median and were mostly too high, most of all in the magnets Fe and FeSn, at 1.7 and 2.6 times the measured."}, "notes": ["BoltzTraP2 interpolated the bands from 15472 irreducible k-points. The sums over the Fermi surface are at 300 K, without spin–orbit coupling. The plasma frequency is Drude's, unscreened. All electrons are taken to have one mean free path λ, which isn't calculated. Correlations that make electrons heavier are left out.", "These are the figures of the magnetic order that is given, and can change much with that order.", "The remaining notes are on the crystal's structure and ground state.", "r²SCAN can give a metal moments that are too large, or that the real one lacks, and can choose the wrong order."], "values": {"plasma_frequency_eV": 4.76, "rms_fermi_velocity_1e5_m_per_s": 3.08, "resistivity_times_mean_free_path_1e-16_ohm_m2": 9.87, "lowest_plasma_frequency_eV": 4.52, "highest_plasma_frequency_eV": 4.95, "resistivity_times_mean_free_path_along_best_axis_1e-16_ohm_m2": 8.63, "resistivity_times_mean_free_path_along_worst_axis_1e-16_ohm_m2": 11.0, "spin_polarisation_of_current_percent": 75}, "structure": {"cell": {"a": 5.516, "b": 5.573, "c": 6.094, "alpha": 68.33, "beta": 69.16, "gamma": 84.27}, "sites": [["Ni", "1a", 0, 0, 0], ["Ni", "2i", 0.0692, 0.7404, 0.3987], ["Ni", "2i", 0.1989, 0.2013, 0.1997], ["Ni", "2i", 0.2684, 0.9377, 0.6016], ["Ni", "2i", 0.3336, 0.6681, 1.0021], ["Ni", "2i", 0.3987, 0.3995, 0.3929], ["Ni", "2i", 0.47, 0.1292, 0.7987], ["Ga", "2i", 0.1423, 0.4651, 0.7861]], "relaxed_in": "r²SCAN", "starting_structure": "a calculated one from the Alexandria database"}, "ground_state": {"method": "r²SCAN", "program": "dft", "energy_above_hull_meV_per_atom": 41, "magnetic_order": "ferromagnetic"}, "notes_on_the_results": {"notes": ["The plasma frequency is 4.95 eV at 17° from [1−1−1], 4.81 at 20° from [1−11] and 4.52 at 25° from [110], with a root mean square of 4.76.", "The resistivity times λ is 8.63 × 10⁻¹⁶ Ω m² at 19° from [1−1−1], 10.3 at 20° from [01−1] and 11.0 at 7° from [110], with a harmonic mean of 9.87.", "The mean plasma frequency is 4.46 eV for the majority spin and 1.67 eV for the minority spin, which add in squares. In these sums the two spins have 0.19 and 0.80 states per eV and atom, with root-mean-square velocities of 6.62 and 1.20 × 10⁵ m/s. With one relaxation time, the current's spin polarisation is 75%, in favour of the majority spin."]}, "run_times": {"this_property": ["r²SCAN single point with band energies, 90 runs (15 atoms, 567 k-points, spin-polarised): from 62 s (bands at 269 k-points) to 4.4 min (bands at 298 k-points) on 16 vCPUs, summing to 4.0 h.", "BoltzTraP2, band interpolation and Boltzmann transport, 3 runs (15 atoms): from 20 s (25 bands, 270 irreducible k-points) to 38 s (26 bands, 1,879 irreducible k-points) on 4 vCPUs (AMD EPYC), summing to 83 s.", "BoltzTraP2, band interpolation and Boltzmann transport, 2 runs (15 atoms, 26 bands): 82 s (5,474 irreducible k-points) and 10 min (15,472 irreducible k-points) on 32 vCPUs (AMD EPYC).", "Together these used 70 vCPU-hours."]}}